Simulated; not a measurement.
{"material": "amorphous Si₀.₉Ta₀.₁O₁.₄₉N₀.₃₇ on GaN", "family": "amorphous insulators on GaN and silicon carbide", "design": {"channel": "GaN", "host": "Si", "guest": "Ta", "share": 0.1, "nitrogen": 0.2}, "what": "one periodic stack of amorphous Si₀.₉Ta₀.₁O₁.₄₉N₀.₃₇ and GaN(0001), with two interfaces", "formula": "Ga120Ta4H18N138O70Si39", "method": "Quenched from the melt with the learned potential PET-MAD, and partly relaxed in r²SCAN with the channel's inner planes held. The barriers use this stack's line-up, HSE06 edges for the channel, and dielectric-dependent PBE0 edges for the vibrating glass. The channel is two mirrored halves, whose backs are capped with hydrogen and face each other across a gap.", "check_against_measurements": {"summary": "Barriers for holes were compared with 18 photoemission values from three groups, mostly of simple oxides on GaN. A change of insulator within one group's values was 0.63 eV off, against 1.03 eV for predicting no change, but among the metal oxides alone it was hardly better than predicting no change. Barriers for electrons failed the same check (1.6 eV off, no better than no change), and oxynitrides, the interface's own dipole and the other properties are unchecked.", "properties": {"barrier for holes": {"bar": "missed, with an error in a change of 0.63 eV, where 0.5 was allowed and predicting no change gives 1.03", "least_change_taken_as_resolved": "0.65 eV"}}, "failed": {"barrier for electrons": "an error in a change of 1.63 eV, against a bar of 0.50 and 1.60 for predicting no change"}}, "known_limit": "Against 12 measured cases on GaN and SiC, ten of this method's conduction edges were within about 0.8 eV, as often high as low. MgO's was about 3 eV too low, and that of an oxide of Al and Ti 1.5 eV too high. So a change in the barrier for electrons between insulators was no better than predicting none.", "caveats": ["By our own rule, a cell is partly crystallised if its cations' strongest Bragg peak is over half a perfect crystal's. Glassy ones have 0.15 to 0.4 of it, and some lie between.", "The hybrid's gaps of these glasses can miss those of real films by about 2 eV either way. Silica's is 9.9 eV against a measured 8.9 (Afanas'ev and Stesmans, 2000), and MgO's barriers on GaN are 2.3 eV for holes and 0.1 for electrons, against a measured 1.2 and 2.8 (Supardan and colleagues, 2019)."], "against_photoemission": "This very pair wasn't compared. In the check's SiO₂ on GaN, the barrier for holes is within 0.1 eV of the median of 2 series of measurements (whose values span 1.2 eV). Nitrogen moves the valence edge, and this design may miss by another amount.", "quench_ps": 13.8, "partly_crystallised": false, "strongest_bragg_peak_of_the_cations": 0.152, "barriers_ev": {"electrons": 3.715, "holes": 0.175}, "r2scan_gap_at_one_k_point_ev": 0.415, "largest_force_left_ev_angstrom": 0.061, "structure_from_learned_potential": {"lattice_angstrom": [[9.567, 5.524, 0.0], [-9.567, 5.524, 0.0], [0.0, 0.0, 47.203]], "sites_fractional": [["Ga", 0.996, 0.4919, 0.592], ["Ga", 0.1591, 0.8325, 0.6003], ["Ga", 0.0003, 0.9964, 0.592], ["Ga", 0.1806, 0.3339, 0.5925], ["Ga", 0.3352, 0.6761, 0.5904], ["Ga", 0.3307, 0.1839, 0.5949], ["Ga", 0.4874, 0.4876, 0.5945], ["Ga", 0.6557, 0.8219, 0.5957], ["Ga", 0.5137, 0.0135, 0.5943], ["Ga", 0.6696, 0.3455, 0.5903], ["Ga", 0.8327, 0.6671, 0.5957], ["Ga", 0.8341, 0.1606, 0.5994], ["N", 0.1635, 0.6679, 0.583], ["N", 0.3343, 0.0061, 0.5863], ["N", 0.1614, 0.1618, 0.5779], ["N", 0.335, 0.5128, 0.5792], ["N", 0.4999, 0.841, 0.5802], ["N", 0.4999, 0.3322, 0.5781], ["N", 0.6611, 0.6572, 0.5819], ["N", 0.8249, 0.9915, 0.583], ["N", 0.6795, 0.1805, 0.5805], ["N", 0.8421, 0.5085, 0.579], ["N", 0.002, 0.8312, 0.5806], ["N", 0.0054, 0.3287, 0.5819], ["Ga", 0.1655, 0.6674, 0.5397], ["Ga", 0.3327, 0.0007, 0.5414], ["Ga", 0.1662, 0.1658, 0.538], ["Ga", 0.3339, 0.5013, 0.5383], ["Ga", 0.5012, 0.8349, 0.5388], ["Ga", 0.4994, 0.3329, 0.538], ["Ga", 0.6663, 0.6649, 0.5402], ["Ga", 0.8317, 0.9994, 0.5404], ["Ga", 0.6695, 0.1688, 0.5394], ["Ga", 0.8347, 0.5021, 0.5384], ["Ga", 0.0006, 0.8324, 0.5397], ["Ga", 0.0001, 0.3313, 0.54], ["N", 0.0, 0.5, 0.5258], ["N", 0.1667, 0.8333, 0.5258], ["N", 0.0, 0.0, 0.5258], ["N", 0.1667, 0.3333, 0.5258], ["N", 0.3333, 0.6667, 0.5258], ["N", 0.3333, 0.1667, 0.5258], ["N", 0.5, 0.5, 0.5258], ["N", 0.6667, 0.8333, 0.5258], ["N", 0.5, 0.0, 0.5258], ["N", 0.6667, 0.3333, 0.5258], ["N", 0.8333, 0.6667, 0.5258], ["N", 0.8333, 0.1667, 0.5258], ["Ga", 0.0, 0.5, 0.4844], ["Ga", 0.1667, 0.8333, 0.4844], ["Ga", 0.0, 0.0, 0.4844], ["Ga", 0.1667, 0.3333, 0.4844], ["Ga", 0.3333, 0.6667, 0.4844], ["Ga", 0.3333, 0.1667, 0.4844], ["Ga", 0.5, 0.5, 0.4844], ["Ga", 0.6667, 0.8333, 0.4844], ["Ga", 0.5, 0.0, 0.4844], ["Ga", 0.6667, 0.3333, 0.4844], ["Ga", 0.8333, 0.6667, 0.4844], ["Ga", 0.8333, 0.1667, 0.4844], ["N", 0.1667, 0.6667, 0.4708], ["N", 0.3333, 1.0, 0.4708], ["N", 0.1667, 0.1667, 0.4708], ["N", 0.3333, 0.5, 0.4708], ["N", 0.5, 0.8333, 0.4708], ["N", 0.5, 0.3333, 0.4708], ["N", 0.6667, 0.6667, 0.4708], ["N", 0.8333, 1.0, 0.4708], ["N", 0.6667, 0.1667, 0.4708], ["N", 0.8333, 0.5, 0.4708], ["N", 0.0, 0.8333, 0.4708], ["N", 1.0, 0.3333, 0.4708], ["Ga", 0.1667, 0.6667, 0.4293], ["Ga", 0.3333, 1.0, 0.4293], ["Ga", 0.1667, 0.1667, 0.4293], ["Ga", 0.3333, 0.5, 0.4293], ["Ga", 0.5, 0.8333, 0.4293], ["Ga", 0.5, 0.3333, 0.4293], ["Ga", 0.6667, 0.6667, 0.4293], ["Ga", 0.8333, 1.0, 0.4293], ["Ga", 0.6667, 0.1667, 0.4293], ["Ga", 0.8333, 0.5, 0.4293], ["Ga", 0.0, 0.8333, 0.4293], ["Ga", 1.0, 0.3333, 0.4293], ["N", 0.0, 0.5, 0.4158], ["N", 0.1667, 0.8333, 0.4158], ["N", 0.0, 0.0, 0.4158], ["N", 0.1667, 0.3333, 0.4158], ["N", 0.3333, 0.6667, 0.4158], ["N", 0.3333, 0.1667, 0.4158], ["N", 0.5, 0.5, 0.4158], ["N", 0.6667, 0.8333, 0.4158], ["N", 0.5, 0.0, 0.4158], ["N", 0.6667, 0.3333, 0.4158], ["N", 0.8333, 0.6667, 0.4158], ["N", 0.8333, 0.1667, 0.4158], ["Ga", 0.0, 0.5, 0.3743], ["Ga", 0.1667, 0.8333, 0.3743], ["Ga", 0.0, 0.0, 0.3743], ["Ga", 0.1667, 0.3333, 0.3743], ["Ga", 0.3333, 0.6667, 0.3743], ["Ga", 0.3333, 0.1667, 0.3743], ["Ga", 0.5, 0.5, 0.3743], ["Ga", 0.6667, 0.8333, 0.3743], ["Ga", 0.5, 0.0, 0.3743], ["Ga", 0.6667, 0.3333, 0.3743], ["Ga", 0.8333, 0.6667, 0.3743], ["Ga", 0.8333, 0.1667, 0.3743], ["N", 0.1667, 0.6667, 0.3608], ["N", 0.3333, 1.0, 0.3608], ["N", 0.1667, 0.1667, 0.3608], ["N", 0.3333, 0.5, 0.3608], ["N", 0.5, 0.8333, 0.3608], ["N", 0.5, 0.3333, 0.3608], ["N", 0.6667, 0.6667, 0.3608], ["N", 0.8333, 1.0, 0.3608], ["N", 0.6667, 0.1667, 0.3608], ["N", 0.8333, 0.5, 0.3608], ["N", 0.0, 0.8333, 0.3608], ["N", 1.0, 0.3333, 0.3608], ["H", 0.3333, 1.0, 0.3391], ["H", 0.1667, 0.1667, 0.3391], ["H", 0.3333, 0.5, 0.3391], ["H", 0.5, 0.8333, 0.3391], ["H", 0.6667, 0.6667, 0.3391], ["H", 0.6667, 0.1667, 0.3391], ["H", 0.8333, 0.5, 0.3391], ["H", 0.0, 0.8333, 0.3391], ["H", 1.0, 0.3333, 0.3391], ["Ga", 0.0019, 0.4962, 0.0027], ["Ga", 0.1699, 0.8167, 0.993], ["Ga", 0.9989, 0.9956, 0.9999], ["Ga", 0.1746, 0.3329, 0.0018], ["Ga", 0.347, 0.6693, 0.0012], ["Ga", 0.3307, 0.1629, 0.006], ["Ga", 0.498, 0.5001, 0.0002], ["Ga", 0.6683, 0.8363, 0.0004], ["Ga", 0.5003, 0.0028, 0.9963], ["Ga", 0.6647, 0.331, 0.0003], ["Ga", 0.834, 0.6634, 0.0065], ["Ga", 0.8301, 0.1629, 0.0019], ["N", 0.175, 0.6641, 0.0134], ["N", 0.327, 0.9923, 0.0114], ["N", 0.163, 0.1598, 0.0146], ["N", 0.3374, 0.5012, 0.0158], ["N", 0.5069, 0.8446, 0.0139], ["N", 0.4964, 0.3332, 0.0138], ["N", 0.6677, 0.6675, 0.014], ["N", 0.8349, 0.9965, 0.0145], ["N", 0.6616, 0.1659, 0.0138], ["N", 0.8308, 0.4956, 0.0149], ["N", 0.0071, 0.8279, 0.011], ["N", 0.0025, 0.328, 0.0136], ["Ga", 0.1688, 0.6677, 0.0547], ["Ga", 0.3327, 0.9965, 0.0542], ["Ga", 0.1653, 0.1659, 0.056], ["Ga", 0.334, 0.5007, 0.0561], ["Ga", 0.5013, 0.8359, 0.0549], ["Ga", 0.5007, 0.3347, 0.0557], ["Ga", 0.6655, 0.6673, 0.0559], ["Ga", 0.8332, 0.9992, 0.0554], ["Ga", 0.6647, 0.1655, 0.0549], ["Ga", 0.8326, 0.4981, 0.0563], ["Ga", 0.0037, 0.8345, 0.0545], ["Ga", 0.0002, 0.3321, 0.0553], ["N", 0.0, 0.5, 0.0686], ["N", 0.1667, 0.8333, 0.0686], ["N", 0.0, 0.0, 0.0686], ["N", 0.1667, 0.3333, 0.0686], ["N", 0.3333, 0.6667, 0.0686], ["N", 0.3333, 0.1667, 0.0686], ["N", 0.5, 0.5, 0.0686], ["N", 0.6667, 0.8333, 0.0686], ["N", 0.5, 0.0, 0.0686], ["N", 0.6667, 0.3333, 0.0686], ["N", 0.8333, 0.6667, 0.0686], ["N", 0.8333, 0.1667, 0.0686], ["Ga", 0.0, 0.5, 0.11], ["Ga", 0.1667, 0.8333, 0.11], ["Ga", 0.0, 0.0, 0.11], ["Ga", 0.1667, 0.3333, 0.11], ["Ga", 0.3333, 0.6667, 0.11], ["Ga", 0.3333, 0.1667, 0.11], ["Ga", 0.5, 0.5, 0.11], ["Ga", 0.6667, 0.8333, 0.11], ["Ga", 0.5, 0.0, 0.11], ["Ga", 0.6667, 0.3333, 0.11], ["Ga", 0.8333, 0.6667, 0.11], ["Ga", 0.8333, 0.1667, 0.11], ["N", 0.1667, 0.6667, 0.1236], ["N", 0.3333, 1.0, 0.1236], ["N", 0.1667, 0.1667, 0.1236], ["N", 0.3333, 0.5, 0.1236], ["N", 0.5, 0.8333, 0.1236], ["N", 0.5, 0.3333, 0.1236], ["N", 0.6667, 0.6667, 0.1236], ["N", 0.8333, 1.0, 0.1236], ["N", 0.6667, 0.1667, 0.1236], ["N", 0.8333, 0.5, 0.1236], ["N", 0.0, 0.8333, 0.1236], ["N", 1.0, 0.3333, 0.1236], ["Ga", 0.1667, 0.6667, 0.1651], ["Ga", 0.3333, 1.0, 0.1651], ["Ga", 0.1667, 0.1667, 0.1651], ["Ga", 0.3333, 0.5, 0.1651], ["Ga", 0.5, 0.8333, 0.1651], ["Ga", 0.5, 0.3333, 0.1651], ["Ga", 0.6667, 0.6667, 0.1651], ["Ga", 0.8333, 1.0, 0.1651], ["Ga", 0.6667, 0.1667, 0.1651], ["Ga", 0.8333, 0.5, 0.1651], ["Ga", 0.0, 0.8333, 0.1651], ["Ga", 1.0, 0.3333, 0.1651], ["N", 0.0, 0.5, 0.1786], ["N", 0.1667, 0.8333, 0.1786], ["N", 0.0, 0.0, 0.1786], ["N", 0.1667, 0.3333, 0.1786], ["N", 0.3333, 0.6667, 0.1786], ["N", 0.3333, 0.1667, 0.1786], ["N", 0.5, 0.5, 0.1786], ["N", 0.6667, 0.8333, 0.1786], ["N", 0.5, 0.0, 0.1786], ["N", 0.6667, 0.3333, 0.1786], ["N", 0.8333, 0.6667, 0.1786], ["N", 0.8333, 0.1667, 0.1786], ["Ga", 0.0, 0.5, 0.2201], ["Ga", 0.1667, 0.8333, 0.2201], ["Ga", 0.0, 0.0, 0.2201], ["Ga", 0.1667, 0.3333, 0.2201], ["Ga", 0.3333, 0.6667, 0.2201], ["Ga", 0.3333, 0.1667, 0.2201], ["Ga", 0.5, 0.5, 0.2201], ["Ga", 0.6667, 0.8333, 0.2201], ["Ga", 0.5, 0.0, 0.2201], ["Ga", 0.6667, 0.3333, 0.2201], ["Ga", 0.8333, 0.6667, 0.2201], ["Ga", 0.8333, 0.1667, 0.2201], ["N", 0.1667, 0.6667, 0.2336], ["N", 0.3333, 1.0, 0.2336], ["N", 0.1667, 0.1667, 0.2336], ["N", 0.3333, 0.5, 0.2336], ["N", 0.5, 0.8333, 0.2336], ["N", 0.5, 0.3333, 0.2336], ["N", 0.6667, 0.6667, 0.2336], ["N", 0.8333, 1.0, 0.2336], ["N", 0.6667, 0.1667, 0.2336], ["N", 0.8333, 0.5, 0.2336], ["N", 0.0, 0.8333, 0.2336], ["N", 1.0, 0.3333, 0.2336], ["H", 0.3333, 1.0, 0.2553], ["H", 0.1667, 0.1667, 0.2553], ["H", 0.3333, 0.5, 0.2553], ["H", 0.5, 0.8333, 0.2553], ["H", 0.6667, 0.6667, 0.2553], ["H", 0.6667, 0.1667, 0.2553], ["H", 0.8333, 0.5, 0.2553], ["H", 0.0, 0.8333, 0.2553], ["H", 1.0, 0.3333, 0.2553], ["N", 0.9621, 0.4868, 0.8421], ["O", 0.8012, 0.9171, 0.6583], ["Si", 0.6003, 0.0864, 0.6578], ["O", 0.7474, 0.3772, 0.882], ["Si", 0.0562, 0.9191, 0.8397], ["Si", 0.6257, 0.4386, 0.9411], ["O", 0.1488, 0.9643, 0.868], ["O", 0.7932, 0.2245, 0.7531], ["O", 0.2394, 0.3968, 0.7804], ["O", 0.0221, 0.0798, 0.6832], ["Si", 0.1772, 0.5524, 0.7347], ["Si", 0.0458, 0.6603, 0.8541], ["N", 0.8808, 0.5466, 0.6713], ["Si", 0.8582, 0.1735, 0.9373], ["Si", 0.7776, 0.4141, 0.6483], ["O", 0.4886, 0.3631, 0.9219], ["Si", 0.1657, 0.2988, 0.7534], ["Ta", 0.3962, 0.8306, 0.8702], ["N", 0.272, 0.2519, 0.739], ["Si", 0.5671, 0.6784, 0.9484], ["O", 0.0079, 0.1777, 0.7628], ["Ta", 0.2173, 0.1586, 0.7056], ["Si", 0.476, 0.6996, 0.6565], ["N", 0.0083, 0.0144, 0.8239], ["Ta", 0.755, 0.3746, 0.8423], ["Ta", 0.16, 0.8611, 0.719], ["O", 0.6655, 0.7815, 0.8081], ["N", 0.9193, 0.1788, 0.6379], ["O", 0.5312, 0.6606, 0.9162], ["Si", 0.7185, 0.4951, 0.7868], ["Si", 0.2964, 0.3891, 0.6503], ["O", 0.7708, 0.1141, 0.966], ["O", 0.962, 0.3507, 0.7947], ["O", 0.4151, 0.5368, 0.6618], ["O", 0.0627, 0.9858, 0.7272], ["O", 0.0347, 0.7691, 0.8306], ["O", 0.5323, 0.9123, 0.7316], ["Si", 0.256, 0.5422, 0.7917], ["Si", 0.1869, 0.3722, 0.9405], ["O", 0.0143, 0.5226, 0.913], ["O", 0.5753, 0.7394, 0.6295], ["O", 0.2141, 0.5321, 0.9426], ["Si", 0.578, 0.6812, 0.7812], ["O", 0.9175, 0.4114, 0.6311], ["Si", 0.4968, 0.7571, 0.7232], ["O", 0.3446, 0.2063, 0.8808], ["O", 0.6828, 0.05, 0.682], ["O", 0.5333, 0.0315, 0.7805], ["N", 0.1684, 0.5995, 0.7698], ["O", 0.2386, 0.7899, 0.6917], ["N", 0.7942, 0.0781, 0.8003], ["O", 0.4516, 0.985, 0.9589], ["O", 0.8063, 0.2684, 0.9213], ["O", 0.7766, 0.9671, 0.8502], ["O", 0.4282, 0.9951, 0.6598], ["Si", 0.8697, 0.9207, 0.9384], ["Si", 0.4784, 0.004, 0.7478], ["Si", 0.9004, 0.0759, 0.8287], ["N", 0.6998, 0.4766, 0.822], ["O", 0.676, 0.2567, 0.6611], ["O", 0.1941, 0.5032, 0.8236], ["Si", 0.6326, 0.8402, 0.8371], ["O", 0.5477, 0.1536, 0.7319], ["Si", 0.7079, 0.9185, 0.685], ["O", 0.3897, 0.8306, 0.9108], ["O", 0.2397, 0.3329, 0.9122], ["O", 0.2619, 0.3471, 0.9677], ["O", 0.0216, 0.271, 0.9451], ["O", 0.7724, 0.3921, 0.7177], ["O", 0.3123, 0.9196, 0.7462], ["Si", 0.102, 0.5896, 0.9426], ["O", 0.6436, 0.5812, 0.7766], ["O", 0.4121, 0.0138, 0.8681], ["Si", 0.8432, 0.4246, 0.9109], ["N", 0.1415, 0.7938, 0.6407], ["N", 0.5519, 0.772, 0.6884], ["N", 0.2157, 0.7183, 0.8611], ["O", 0.2788, 0.2849, 0.6752], ["Si", 0.3782, 0.3454, 0.8974], ["O", 0.3332, 0.6419, 0.7226], ["Si", 0.2905, 0.8339, 0.6592], ["N", 0.781, 0.5318, 0.9244], ["Si", 0.9921, 0.3394, 0.6517], ["O", 0.9906, 0.9941, 0.9617], ["N", 0.3327, 0.3399, 0.6191], ["O", 0.2932, 0.0448, 0.7022], ["Si", 0.9463, 0.9241, 0.702], ["N", 0.1901, 0.7653, 0.9537], ["O", 0.1599, 0.4139, 0.6462], ["Si", 0.9172, 0.4742, 0.7], ["O", 0.9613, 0.6755, 0.8813], ["O", 0.8441, 0.0341, 0.9213], ["O", 0.8926, 0.8126, 0.9201], ["O", 0.4226, 0.6422, 0.7924], ["O", 0.7171, 0.8206, 0.958], ["O", 0.8844, 0.5555, 0.7779], ["Si", 0.0281, 0.6264, 0.7606], ["N", 0.7174, 0.6688, 0.8771], ["Si", 0.9738, 0.722, 0.6576], ["Si", 0.5586, 0.6365, 0.8818], ["O", 0.5781, 0.7251, 0.7482], ["O", 0.0575, 0.7815, 0.754], ["O", 0.9795, 0.5063, 0.9656], ["O", 0.6312, 0.3314, 0.963], ["O", 0.6469, 0.3499, 0.7687], ["O", 0.6814, 0.4308, 0.6254], ["O", 0.9799, 0.2404, 0.8412], ["O", 0.9617, 0.367, 0.6841], ["O", 0.0446, 0.0197, 0.6301], ["Si", 0.8325, 0.6734, 0.899], ["N", 0.5179, 0.7418, 0.8626], ["O", 0.4626, 0.6817, 0.9708], ["O", 0.1319, 0.3909, 0.7306], ["O", 0.663, 0.1944, 0.8259], ["N", 0.0424, 0.5796, 0.7244], ["O", 0.6246, 0.0388, 0.6268], ["Si", 0.9509, 0.0543, 0.6501], ["O", 0.2899, 0.9973, 0.9171], ["O", 0.3519, 0.7343, 0.6465], ["N", 0.992, 0.8123, 0.6887], ["O", 0.8012, 0.9145, 0.7117], ["O", 0.5425, 0.9219, 0.8286], ["O", 0.5877, 0.5459, 0.9613], ["Si", 0.3329, 0.8966, 0.9354], ["Si", 0.6915, 0.284, 0.743], ["Si", 0.6314, 0.0581, 0.8075], ["O", 0.8686, 0.7136, 0.6332], ["Si", 0.0288, 0.3925, 0.8265], ["O", 0.4374, 0.4747, 0.8762], ["Si", 0.8892, 0.2054, 0.7762], ["Si", 0.2999, 0.045, 0.884]]}, "structure_after_r2scan": {"lattice_angstrom": [[9.567, 5.524, 0.0], [-9.567, 5.524, 0.0], [0.0, 0.0, 47.203]], "sites_fractional": [["Ga", 0.9961, 0.4931, 0.5918], ["Ga", 0.1595, 0.8333, 0.6], ["Ga", 0.0006, 0.9978, 0.5925], ["Ga", 0.1819, 0.3372, 0.593], ["Ga", 0.3364, 0.6762, 0.5914], ["Ga", 0.333, 0.187, 0.5952], ["Ga", 0.4905, 0.4908, 0.5951], ["Ga", 0.6534, 0.8202, 0.5964], ["Ga", 0.5132, 0.0128, 0.5945], ["Ga", 0.6697, 0.3458, 0.5903], ["Ga", 0.8338, 0.6684, 0.5953], ["Ga", 0.8352, 0.1618, 0.599], ["N", 0.1645, 0.6686, 0.5829], ["N", 0.3352, 0.0074, 0.5862], ["N", 0.1621, 0.1638, 0.5784], ["N", 0.3361, 0.5136, 0.5792], ["N", 0.5003, 0.8412, 0.5802], ["N", 0.5013, 0.3342, 0.5779], ["N", 0.663, 0.6596, 0.5817], ["N", 0.8242, 0.9913, 0.5832], ["N", 0.6795, 0.1804, 0.5808], ["N", 0.842, 0.5091, 0.5788], ["N", 0.0031, 0.8335, 0.5805], ["N", 0.0055, 0.3297, 0.5816], ["Ga", 0.1661, 0.6676, 0.54], ["Ga", 0.3329, 0.0013, 0.5416], ["Ga", 0.1663, 0.1661, 0.5384], ["Ga", 0.334, 0.5015, 0.5386], ["Ga", 0.5009, 0.8346, 0.5391], ["Ga", 0.4995, 0.3332, 0.5381], ["Ga", 0.6663, 0.6652, 0.5403], ["Ga", 0.8314, 0.9989, 0.5408], ["Ga", 0.6695, 0.1689, 0.5397], ["Ga", 0.8346, 0.5023, 0.5385], ["Ga", 0.0009, 0.833, 0.5399], ["Ga", 0.0003, 0.3314, 0.5401], ["N", 0.0, 0.5, 0.5258], ["N", 0.1667, 0.8333, 0.5258], ["N", 0.0, 0.0, 0.5258], ["N", 0.1667, 0.3333, 0.5258], ["N", 0.3333, 0.6667, 0.5258], ["N", 0.3333, 0.1667, 0.5258], ["N", 0.5, 0.5, 0.5258], ["N", 0.6667, 0.8333, 0.5258], ["N", 0.5, 0.0, 0.5258], ["N", 0.6667, 0.3333, 0.5258], ["N", 0.8333, 0.6667, 0.5258], ["N", 0.8333, 0.1667, 0.5258], ["Ga", 0.0, 0.5, 0.4844], ["Ga", 0.1667, 0.8333, 0.4844], ["Ga", 0.0, 0.0, 0.4844], ["Ga", 0.1667, 0.3333, 0.4844], ["Ga", 0.3333, 0.6667, 0.4844], ["Ga", 0.3333, 0.1667, 0.4844], ["Ga", 0.5, 0.5, 0.4844], ["Ga", 0.6667, 0.8333, 0.4844], ["Ga", 0.5, 0.0, 0.4844], ["Ga", 0.6667, 0.3333, 0.4844], ["Ga", 0.8333, 0.6667, 0.4844], ["Ga", 0.8333, 0.1667, 0.4844], ["N", 0.1667, 0.6667, 0.4708], ["N", 0.3333, 1.0, 0.4708], ["N", 0.1667, 0.1667, 0.4708], ["N", 0.3333, 0.5, 0.4708], ["N", 0.5, 0.8333, 0.4708], ["N", 0.5, 0.3333, 0.4708], ["N", 0.6667, 0.6667, 0.4708], ["N", 0.8333, 1.0, 0.4708], ["N", 0.6667, 0.1667, 0.4708], ["N", 0.8333, 0.5, 0.4708], ["N", 0.0, 0.8333, 0.4708], ["N", 1.0, 0.3333, 0.4708], ["Ga", 0.1667, 0.6667, 0.4293], ["Ga", 0.3333, 1.0, 0.4293], ["Ga", 0.1667, 0.1667, 0.4293], ["Ga", 0.3333, 0.5, 0.4293], ["Ga", 0.5, 0.8333, 0.4293], ["Ga", 0.5, 0.3333, 0.4293], ["Ga", 0.6667, 0.6667, 0.4293], ["Ga", 0.8333, 1.0, 0.4293], ["Ga", 0.6667, 0.1667, 0.4293], ["Ga", 0.8333, 0.5, 0.4293], ["Ga", 0.0, 0.8333, 0.4293], ["Ga", 1.0, 0.3333, 0.4293], ["N", 0.0, 0.5, 0.4158], ["N", 0.1667, 0.8333, 0.4158], ["N", 0.0, 0.0, 0.4158], ["N", 0.1667, 0.3333, 0.4158], ["N", 0.3333, 0.6667, 0.4158], ["N", 0.3333, 0.1667, 0.4158], ["N", 0.5, 0.5, 0.4158], ["N", 0.6667, 0.8333, 0.4158], ["N", 0.5, 0.0, 0.4158], ["N", 0.6667, 0.3333, 0.4158], ["N", 0.8333, 0.6667, 0.4158], ["N", 0.8333, 0.1667, 0.4158], ["Ga", 0.0, 0.5, 0.3743], ["Ga", 0.1667, 0.8333, 0.3743], ["Ga", 0.0, 0.0, 0.3743], ["Ga", 0.1667, 0.3333, 0.3743], ["Ga", 0.3333, 0.6667, 0.3743], ["Ga", 0.3333, 0.1667, 0.3743], ["Ga", 0.5, 0.5, 0.3743], ["Ga", 0.6667, 0.8333, 0.3743], ["Ga", 0.5, 0.0, 0.3743], ["Ga", 0.6667, 0.3333, 0.3743], ["Ga", 0.8333, 0.6667, 0.3743], ["Ga", 0.8333, 0.1667, 0.3743], ["N", 0.1667, 0.6667, 0.3608], ["N", 0.3333, 1.0, 0.3608], ["N", 0.1667, 0.1667, 0.3608], ["N", 0.3333, 0.5, 0.3608], ["N", 0.5, 0.8333, 0.3608], ["N", 0.5, 0.3333, 0.3608], ["N", 0.6667, 0.6667, 0.3608], ["N", 0.8333, 1.0, 0.3608], ["N", 0.6667, 0.1667, 0.3608], ["N", 0.8333, 0.5, 0.3608], ["N", 0.0, 0.8333, 0.3608], ["N", 1.0, 0.3333, 0.3608], ["H", 0.3333, 1.0, 0.3391], ["H", 0.1667, 0.1667, 0.3391], ["H", 0.3333, 0.5, 0.3391], ["H", 0.5, 0.8333, 0.3391], ["H", 0.6667, 0.6667, 0.3391], ["H", 0.6667, 0.1667, 0.3391], ["H", 0.8333, 0.5, 0.3391], ["H", 0.0, 0.8333, 0.3391], ["H", 1.0, 0.3333, 0.3391], ["Ga", 0.9984, 0.4949, 0.0024], ["Ga", 0.1668, 0.8144, 0.9925], ["Ga", 0.9961, 0.9938, 0.9993], ["Ga", 0.1713, 0.331, 0.0013], ["Ga", 0.3434, 0.6673, 0.0005], ["Ga", 0.3292, 0.162, 0.0049], ["Ga", 0.4959, 0.4978, 0.0002], ["Ga", 0.6672, 0.8361, 0.9994], ["Ga", 0.4977, 0.0006, 0.9955], ["Ga", 0.6616, 0.3296, 0.9998], ["Ga", 0.8317, 0.6621, 0.0057], ["Ga", 0.8267, 0.1608, 0.0014], ["N", 0.172, 0.6621, 0.0132], ["N", 0.325, 0.9912, 0.0113], ["N", 0.1609, 0.1581, 0.0142], ["N", 0.3351, 0.4993, 0.0154], ["N", 0.5051, 0.8424, 0.0135], ["N", 0.4942, 0.3319, 0.0141], ["N", 0.6653, 0.6666, 0.0137], ["N", 0.8331, 0.9954, 0.0143], ["N", 0.6588, 0.1647, 0.0136], ["N", 0.8275, 0.4942, 0.015], ["N", 0.0046, 0.8268, 0.0112], ["N", 0.9995, 0.3264, 0.0134], ["Ga", 0.1686, 0.6676, 0.0544], ["Ga", 0.3324, 0.9965, 0.0538], ["Ga", 0.1651, 0.1656, 0.0556], ["Ga", 0.3337, 0.5007, 0.0557], ["Ga", 0.5013, 0.8359, 0.0545], ["Ga", 0.5, 0.3342, 0.0555], ["Ga", 0.6653, 0.6674, 0.0554], ["Ga", 0.833, 0.999, 0.0551], ["Ga", 0.6642, 0.1654, 0.0545], ["Ga", 0.8321, 0.498, 0.0561], ["Ga", 0.0034, 0.8341, 0.0542], ["Ga", 0.9999, 0.3319, 0.055], ["N", 0.0, 0.5, 0.0686], ["N", 0.1667, 0.8333, 0.0686], ["N", 0.0, 0.0, 0.0686], ["N", 0.1667, 0.3333, 0.0686], ["N", 0.3333, 0.6667, 0.0686], ["N", 0.3333, 0.1667, 0.0686], ["N", 0.5, 0.5, 0.0686], ["N", 0.6667, 0.8333, 0.0686], ["N", 0.5, 0.0, 0.0686], ["N", 0.6667, 0.3333, 0.0686], ["N", 0.8333, 0.6667, 0.0686], ["N", 0.8333, 0.1667, 0.0686], ["Ga", 0.0, 0.5, 0.11], ["Ga", 0.1667, 0.8333, 0.11], ["Ga", 0.0, 0.0, 0.11], ["Ga", 0.1667, 0.3333, 0.11], ["Ga", 0.3333, 0.6667, 0.11], ["Ga", 0.3333, 0.1667, 0.11], ["Ga", 0.5, 0.5, 0.11], ["Ga", 0.6667, 0.8333, 0.11], ["Ga", 0.5, 0.0, 0.11], ["Ga", 0.6667, 0.3333, 0.11], ["Ga", 0.8333, 0.6667, 0.11], ["Ga", 0.8333, 0.1667, 0.11], ["N", 0.1667, 0.6667, 0.1236], ["N", 0.3333, 1.0, 0.1236], ["N", 0.1667, 0.1667, 0.1236], ["N", 0.3333, 0.5, 0.1236], ["N", 0.5, 0.8333, 0.1236], ["N", 0.5, 0.3333, 0.1236], ["N", 0.6667, 0.6667, 0.1236], ["N", 0.8333, 1.0, 0.1236], ["N", 0.6667, 0.1667, 0.1236], ["N", 0.8333, 0.5, 0.1236], ["N", 0.0, 0.8333, 0.1236], ["N", 1.0, 0.3333, 0.1236], ["Ga", 0.1667, 0.6667, 0.1651], ["Ga", 0.3333, 1.0, 0.1651], ["Ga", 0.1667, 0.1667, 0.1651], ["Ga", 0.3333, 0.5, 0.1651], ["Ga", 0.5, 0.8333, 0.1651], ["Ga", 0.5, 0.3333, 0.1651], ["Ga", 0.6667, 0.6667, 0.1651], ["Ga", 0.8333, 1.0, 0.1651], ["Ga", 0.6667, 0.1667, 0.1651], ["Ga", 0.8333, 0.5, 0.1651], ["Ga", 0.0, 0.8333, 0.1651], ["Ga", 1.0, 0.3333, 0.1651], ["N", 0.0, 0.5, 0.1786], ["N", 0.1667, 0.8333, 0.1786], ["N", 0.0, 0.0, 0.1786], ["N", 0.1667, 0.3333, 0.1786], ["N", 0.3333, 0.6667, 0.1786], ["N", 0.3333, 0.1667, 0.1786], ["N", 0.5, 0.5, 0.1786], ["N", 0.6667, 0.8333, 0.1786], ["N", 0.5, 0.0, 0.1786], ["N", 0.6667, 0.3333, 0.1786], ["N", 0.8333, 0.6667, 0.1786], ["N", 0.8333, 0.1667, 0.1786], ["Ga", 0.0, 0.5, 0.2201], ["Ga", 0.1667, 0.8333, 0.2201], ["Ga", 0.0, 0.0, 0.2201], ["Ga", 0.1667, 0.3333, 0.2201], ["Ga", 0.3333, 0.6667, 0.2201], ["Ga", 0.3333, 0.1667, 0.2201], ["Ga", 0.5, 0.5, 0.2201], ["Ga", 0.6667, 0.8333, 0.2201], ["Ga", 0.5, 0.0, 0.2201], ["Ga", 0.6667, 0.3333, 0.2201], ["Ga", 0.8333, 0.6667, 0.2201], ["Ga", 0.8333, 0.1667, 0.2201], ["N", 0.1667, 0.6667, 0.2336], ["N", 0.3333, 1.0, 0.2336], ["N", 0.1667, 0.1667, 0.2336], ["N", 0.3333, 0.5, 0.2336], ["N", 0.5, 0.8333, 0.2336], ["N", 0.5, 0.3333, 0.2336], ["N", 0.6667, 0.6667, 0.2336], ["N", 0.8333, 1.0, 0.2336], ["N", 0.6667, 0.1667, 0.2336], ["N", 0.8333, 0.5, 0.2336], ["N", 0.0, 0.8333, 0.2336], ["N", 1.0, 0.3333, 0.2336], ["H", 0.3333, 1.0, 0.2553], ["H", 0.1667, 0.1667, 0.2553], ["H", 0.3333, 0.5, 0.2553], ["H", 0.5, 0.8333, 0.2553], ["H", 0.6667, 0.6667, 0.2553], ["H", 0.6667, 0.1667, 0.2553], ["H", 0.8333, 0.5, 0.2553], ["H", 0.0, 0.8333, 0.2553], ["H", 1.0, 0.3333, 0.2553], ["N", 0.9497, 0.4758, 0.8423], ["O", 0.7863, 0.9136, 0.657], ["Si", 0.5949, 0.0837, 0.6581], ["O", 0.7315, 0.3666, 0.8824], ["Si", 0.04, 0.9059, 0.8398], ["Si", 0.6088, 0.4297, 0.9408], ["O", 0.1312, 0.9502, 0.8685], ["O", 0.7902, 0.2156, 0.7524], ["O", 0.2343, 0.3976, 0.7794], ["O", 0.0051, 0.072, 0.6836], ["Si", 0.1685, 0.5514, 0.7358], ["Si", 0.0311, 0.6485, 0.8543], ["N", 0.877, 0.5467, 0.6711], ["Si", 0.8439, 0.1637, 0.9371], ["Si", 0.7739, 0.4138, 0.6484], ["O", 0.4707, 0.3511, 0.922], ["Si", 0.157, 0.2977, 0.753], ["Ta", 0.3818, 0.8205, 0.8699], ["N", 0.2635, 0.2559, 0.7368], ["Si", 0.5525, 0.6716, 0.9479], ["O", 0.0036, 0.1722, 0.7633], ["Ta", 0.2041, 0.1526, 0.705], ["Si", 0.464, 0.6918, 0.6567], ["N", 0.9956, 0.003, 0.8236], ["Ta", 0.7427, 0.3612, 0.8425], ["Ta", 0.1551, 0.8581, 0.7196], ["O", 0.6541, 0.7696, 0.8084], ["N", 0.9106, 0.1785, 0.6382], ["O", 0.5186, 0.6498, 0.9157], ["Si", 0.7073, 0.4854, 0.7867], ["Si", 0.2888, 0.3844, 0.6494], ["O", 0.7588, 0.1029, 0.9663], ["O", 0.9513, 0.3412, 0.795], ["O", 0.3941, 0.5294, 0.664], ["O", 0.055, 0.9823, 0.7273], ["O", 0.0205, 0.7567, 0.8306], ["O", 0.5292, 0.9046, 0.7314], ["Si", 0.2453, 0.5378, 0.7924], ["Si", 0.172, 0.3635, 0.9399], ["O", 0.9976, 0.512, 0.9131], ["O", 0.5547, 0.7166, 0.6283], ["O", 0.198, 0.5224, 0.9422], ["Si", 0.5646, 0.6697, 0.7816], ["O", 0.9142, 0.4137, 0.6303], ["Si", 0.489, 0.7475, 0.7236], ["O", 0.3262, 0.1938, 0.8807], ["O", 0.6745, 0.0455, 0.6825], ["O", 0.5278, 0.0259, 0.7799], ["N", 0.1571, 0.5966, 0.7707], ["O", 0.2333, 0.7876, 0.6914], ["N", 0.7842, 0.0666, 0.8], ["O", 0.4403, 0.9783, 0.9587], ["O", 0.7903, 0.2591, 0.9221], ["O", 0.7622, 0.9573, 0.8504], ["O", 0.4226, 0.9969, 0.6599], ["Si", 0.8571, 0.9119, 0.9379], ["Si", 0.4764, 0.9985, 0.7471], ["Si", 0.8877, 0.0637, 0.8289], ["N", 0.6923, 0.4649, 0.8218], ["O", 0.6748, 0.2547, 0.6604], ["O", 0.1827, 0.4911, 0.824], ["Si", 0.6191, 0.8289, 0.8371], ["O", 0.5472, 0.1467, 0.7306], ["Si", 0.6978, 0.9125, 0.685], ["O", 0.3778, 0.8222, 0.9107], ["O", 0.2237, 0.3249, 0.9115], ["O", 0.2497, 0.34, 0.9668], ["O", 0.0072, 0.261, 0.945], ["O", 0.7733, 0.3835, 0.7166], ["O", 0.3099, 0.9138, 0.7454], ["Si", 0.0875, 0.5816, 0.9423], ["O", 0.6195, 0.5605, 0.7775], ["O", 0.3954, 0.0026, 0.8676], ["Si", 0.826, 0.4149, 0.9111], ["N", 0.1384, 0.796, 0.6403], ["N", 0.5426, 0.7651, 0.6881], ["N", 0.2014, 0.7081, 0.8614], ["O", 0.2522, 0.2688, 0.6727], ["Si", 0.3618, 0.3341, 0.897], ["O", 0.3245, 0.6355, 0.7234], ["Si", 0.2856, 0.8353, 0.6594], ["N", 0.7645, 0.523, 0.9244], ["Si", 0.9906, 0.3425, 0.6504], ["O", 0.978, 0.9843, 0.9613], ["N", 0.3394, 0.3431, 0.6191], ["O", 0.2844, 0.0418, 0.7023], ["Si", 0.9372, 0.9177, 0.7024], ["N", 0.179, 0.7578, 0.9533], ["O", 0.1549, 0.411, 0.6407], ["Si", 0.918, 0.4771, 0.6996], ["O", 0.9459, 0.6634, 0.8813], ["O", 0.8303, 0.0251, 0.921], ["O", 0.8787, 0.8038, 0.9195], ["O", 0.4116, 0.6413, 0.7922], ["O", 0.705, 0.8125, 0.9577], ["O", 0.8741, 0.558, 0.7775], ["Si", 0.0207, 0.628, 0.7614], ["N", 0.7035, 0.6591, 0.8761], ["Si", 0.9701, 0.7223, 0.6573], ["Si", 0.5447, 0.6256, 0.8811], ["O", 0.5696, 0.7136, 0.7483], ["O", 0.0551, 0.7852, 0.755], ["O", 0.9666, 0.5006, 0.9658], ["O", 0.6151, 0.3239, 0.9632], ["O", 0.6457, 0.344, 0.7674], ["O", 0.678, 0.4299, 0.6253], ["O", 0.9663, 0.2287, 0.8415], ["O", 0.9741, 0.3799, 0.6828], ["O", 0.0358, 0.0205, 0.6306], ["Si", 0.8167, 0.6634, 0.8983], ["N", 0.5024, 0.73, 0.8622], ["O", 0.4467, 0.6799, 0.9689], ["O", 0.1144, 0.3881, 0.7314], ["O", 0.6518, 0.1832, 0.8256], ["N", 0.0388, 0.5859, 0.7245], ["O", 0.6161, 0.0316, 0.6273], ["Si", 0.9388, 0.0515, 0.6505], ["O", 0.2765, 0.9884, 0.9171], ["O", 0.3478, 0.7366, 0.6459], ["N", 0.9872, 0.8113, 0.6883], ["O", 0.7898, 0.9035, 0.7113], ["O", 0.5299, 0.9107, 0.8279], ["O", 0.5711, 0.5381, 0.961], ["Si", 0.3218, 0.8887, 0.935], ["Si", 0.6909, 0.2769, 0.7422], ["Si", 0.6224, 0.0478, 0.8072], ["O", 0.8655, 0.7133, 0.6327], ["Si", 0.0169, 0.3815, 0.827], ["O", 0.4241, 0.4628, 0.8757], ["Si", 0.882, 0.1959, 0.7765], ["Si", 0.2832, 0.0326, 0.8838]]}, "definitions": "The barrier for holes is the channel's valence edge less the insulator's, and that for electrons is the insulator's conduction edge less the channel's. By our own rule, the glass's valence edge passes over one filled level for every 20 anions, which in oxides usually puts it 0.2 to 0.7 eV under the highest, and with nitrogen can put it further. Its conduction edge passes over up to as many empty levels that are spread over fewer than ten atoms.", "run_times": ["r²SCAN and HSE06 on the channel's crystal (4 atoms): 11 s on 16 vCPUs (Intel Xeon).", "melt, quench and vibrations of the glass with PET-MAD, 6 runs (115 atoms): 1,166 to 3,035 s each on 4 vCPUs (AMD EPYC, Intel Xeon).", "r²SCAN relaxation of the glass in the DFT code, 6 runs (115 atoms): 168 to 322 s each on 16 vCPUs (Intel Xeon).", "levels of the glass in the DFT code, once with HSE06 and twice with dielectric-dependent PBE0, 6 runs (115 atoms): 246 to 887 s each on 16 vCPUs (Intel Xeon).", "melt and quench of the insulator on the channel with PET-MAD, 10 runs (299 atoms): 1,295 to 3,279 s each on 16 vCPUs (AMD EPYC).", "r²SCAN relaxation of the stack in the DFT code, 10 runs (389 atoms): 381 to 1,177 s each on 16 vCPUs (Intel Xeon)."]}